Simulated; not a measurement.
{"formula": "CsC4O2N2H3S", "space_group": "C2/m", "property": "Bader charges", "method": {"name": "r²SCAN, with Bader's analysis of the density", "program": "our DFT code", "known_error": "In our tests on over 100 crystals, our DFT code's and VASP's mean charges of an element differed by 0.01 e in the median, and by about 0.3 e at most, in perchlorates, where our DFT code's match a calculation with all the electrons."}, "notes": ["Sites are numbered by element in the order of the structure's list, and are given only where an element's atoms differ by 0.05 e or more.", "A Bader charge is not an oxidation state: in a salt it's usually smaller, and in an alloy it also counts how the atoms share the space.", "Our own script averages the atoms' charges, and gives any maximum of the density on a bond between two like atoms of a non-metal or metalloid to those atoms.", "The remaining notes are on the crystal's structure and ground state.", "The gap in r²SCAN is typically 20 to 30% too narrow, by our tests."], "values": {"mean_charges_e": {"Cs": 0.88, "C": 0.85, "O": -1.29, "N": -1.34, "H": 0.38, "S": -0.14}, "charges_of_unlike_sites_e": {"C1": -0.02, "C2": 0.83, "C3": 1.29, "H1": 0.06, "H2": 0.53}, "mean_basin_volumes_Å3": {"Cs": 37.7, "C": 8.2, "O": 17.9, "N": 14.5, "H": 3.6, "S": 34.8}}, "structure": {"cell": {"a": 8.12, "b": 11.847, "c": 7.777, "beta": 101.13}, "sites": [["Cs", "4g", 0, 0.2455, 0], ["C", "4i", 0.1838, 0, 0.7113], ["C", "4i", 0.2672, 0, 0.3798], ["C", "8j", 0.2091, 0.1027, 0.6321], ["O", "8j", 0.1992, 0.1991, 0.6975], ["N", "8j", 0.25, 0.0968, 0.4656], ["H", "4i", 0.1527, 0, 0.8401], ["H", "8j", 0.2311, 0.3277, 0.5946], ["S", "4i", 0.3063, 0, 0.1738]], "relaxed_in": "r²SCAN", "starting_structure": "a measured one from the Crystallography Open Database"}, "ground_state": {"method": "r²SCAN", "program": "our DFT code", "energy_above_hull_meV_per_atom": 74, "magnetic_order": "none"}, "run_times": {"this_property": ["Our DFT code, r²SCAN single point with Bader charges (26 atoms, 135 k-points): 18 s on 16 vCPUs (AMD EPYC)."]}}